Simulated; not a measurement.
{"material": "amorphous SiO₂/largely crystalline HfO₂ with an oxide layer of 75% Rb and 25% U", "family": "dipole layers between amorphous silica and largely crystalline hafnia", "design": {"dopant": "Rb", "codopant": "U", "share": 25}, "added_cations_1e14_per_cm2": {"Rb": 5.44, "U": 1.81}, "method": "Learned potentials made this structure. NEP89 quenched the two films, and PET-MAD relaxed them, and then, with every mass set to 25 u, melted the middle of the stack at 5000 K, held it at 3200 K for 4.5 ps, cooled it to 1400 K in 9 ps and then to 100 K, and relaxed it. r²SCAN at 500 eV (PAW, Γ point, dipole correction) then relaxed it for up to 12 steps, towards 0.12 eV/Å. Atoms tagged 0 stayed where the potentials put them, and those tagged 2 moved as one body. The undoped stacks' and crystalline oxides' values were calculated beforehand in the DFT code, with the same PAW files. A threshold shift is the vacuum step of a blank, which is the same stack with a layer of HfO₂, less this stack's.", "check_against_measurements": "This method missed its check: for six elements, differences between mean shifts were 0.32 V off, where 0.25 was allowed and predicting no change gives 0.44. That supports a large change's direction, and not its size. The other quantities are unchecked. No measured shift was compared for Rb. No measured shift was compared for U.", "limits": "There is no silicon channel, gate metal or fixed charge, and the layer was put at the interface by hand. The potentials have no explicit long-range electrostatics. PET-MAD's energies favour large dipoles more than r²SCAN's do, so it probably exaggerates differences between layers. The slab's free faces can set its gap. The melt's height is fixed by an assumed volume for each oxide, which the added thickness mostly repeats.", "note": "This is one small glass. Its step scatters from glass to glass by 0.6 to 1.2 V, depending on the layer, so only the mean of many is a prediction. A state's shares are as the DFT code divides it among the atoms, and another division would give other shares.", "zero_of_the_shifts": "The blank only adds HfO₂ to HfO₂, which should shift nothing, yet its vacuum step lies 0.26 ± 0.05 V from that of the stack with no layer, for an unknown cause. So the zero of these shifts is unsure by about that much, and those from the blank were mostly more negative than the measured ones.", "threshold_shift_of_all_cells_V": {"mean": -1.321, "standard_error": 0.109, "cells": 113, "mean_from_the_stack_with_no_layer": -1.048}, "r2SCAN": {"vacuum_step_hafnia_less_silica_eV": -0.323, "slab_gap_eV": 2.068, "highest_filled_state_shares": {"O": 0.94, "Si": 0.05, "Hf": 0.0, "Rb": 0.01, "U": 0.0}, "lowest_empty_state_shares": {"O": 0.1, "Si": 0.0, "Hf": 0.01, "Rb": 0.0, "U": 0.89}, "threshold_shift_V": -1.352, "largest_force_left_eV_per_angstrom": 0.097, "dopants": {"Rb": {"effective_coordination_number": 5.45, "oxygen_bond_angstrom": 2.861, "share_of_its_oxygens_on_Si": 0.47, "share_of_its_oxygens_on_Hf": 0.67}, "U": {"effective_coordination_number": 5.39, "oxygen_bond_angstrom": 2.07, "share_of_its_oxygens_on_Si": 0.0, "share_of_its_oxygens_on_Hf": 0.92}}, "Si_O_Si_bridges": 44, "oxygens_on_one_Si": 8, "O_O_bonds": 0}, "structure_from_the_learned_potentials": {"cell_angstrom": [10.5, 10.5, 30.0], "elements": "O O O Si O O O Si Si Si O O O O Si O O O O O O O O O O Si Si O O O Si Si O Si O O Si O O O Si Si Si O Si O O Si O O O O O O O O Si O Si O O Si Si O Si O Si Si O Si O O O Hf O O Hf O O Hf O O O Hf O O Hf Hf Hf O O Hf Hf O O O Hf Hf O O O O O O O Hf O Hf Hf Hf O O O O O O O Hf O O Hf O O Hf O Hf O O O Hf Hf O Hf O O O O O O O O Hf Hf O O Rb O O O Rb O Rb U O O Rb O U Rb O Rb", "tags": "10011101101011011000001010011010111000100000101001110010001011000011011122122111111212222111221121222212211112121222111122112111111121211222212111111111111111111", "positions_angstrom": [[7.722, 2.783, 18.974], [8.244, 7.063, 5.273], [1.873, 1.411, 7.092], [1.537, 9.869, 13.717], [0.664, 3.027, 13.307], [2.557, 6.337, 10.242], [1.326, 9.439, 7.361], [6.704, 7.361, 9.964], [9.538, 2.479, 9.689], [7.905, 9.722, 8.568], [7.55, 3.262, 12.078], [9.821, 8.393, 6.551], [5.168, 6.903, 9.719], [2.18, 1.349, 11.59], [4.308, 3.884, 6.481], [2.225, 9.337, 12.32], [5.92, 2.653, 10.008], [9.495, 9.501, 8.898], [7.973, 9.884, 5.357], [5.726, 4.216, 5.758], [7.394, 2.097, 5.625], [3.8, 10.243, 7.586], [0.304, 0.37, 13.121], [7.485, 3.846, 7.674], [7.601, 6.157, 9.342], [7.238, 3.66, 6.062], [0.405, 1.994, 6.841], [10.456, 2.151, 10.943], [4.475, 6.741, 12.149], [1.698, 5.361, 7.828], [5.841, 7.5, 12.719], [2.68, 9.256, 8.209], [4.22, 4.444, 10.581], [2.811, 10.404, 11.237], [8.213, 1.603, 9.986], [7.784, 0.582, 7.687], [1.443, 4.853, 6.297], [3.001, 4.612, 5.787], [5.346, 1.216, 13.939], [8.394, 4.509, 5.283], [8.338, 4.94, 8.532], [3.43, 1.327, 7.482], [1.965, 6.646, 8.767], [0.536, 7.417, 8.824], [5.516, 0.182, 12.676], [4.382, 4.26, 8.085], [9.225, 4.106, 9.604], [0.031, 8.687, 7.954], [7.431, 8.528, 7.53], [2.487, 9.763, 9.763], [6.44, 6.667, 13.937], [5.739, 9.098, 13.107], [0.649, 3.451, 6.204], [0.347, 5.81, 5.494], [6.786, 0.725, 11.842], [4.195, 2.248, 6.394], [9.213, 5.822, 5.809], [9.158, 5.789, 7.436], [7.081, 2.176, 11.077], [9.852, 1.128, 5.961], [6.995, 7.315, 11.568], [0.784, 1.821, 12.327], [8.248, 0.815, 6.134], [3.086, 7.684, 8.148], [8.273, 8.459, 6.114], [10.147, 2.132, 8.237], [4.116, 6.072, 10.686], [4.572, 3.299, 9.435], [3.798, 1.894, 8.954], [5.402, 2.424, 15.081], [4.375, 0.109, 11.537], [7.054, 9.007, 9.784], [9.175, 1.035, 22.451], [5.251, 9.872, 23.152], [5.058, 3.951, 14.641], [3.977, 2.729, 24.35], [5.45, 6.192, 22.84], [2.32, 4.604, 19.028], [7.172, 7.06, 21.777], [0.928, 6.131, 18.998], [10.326, 4.282, 18.575], [7.186, 7.929, 18.89], [9.49, 7.898, 22.022], [2.871, 7.754, 24.096], [5.291, 0.808, 18.638], [1.083, 4.405, 22.657], [5.344, 2.659, 22.809], [7.805, 0.992, 23.988], [0.413, 6.401, 22.639], [6.047, 7.838, 16.28], [2.594, 0.699, 18.591], [3.869, 0.772, 20.265], [2.631, 4.408, 23.959], [3.432, 9.709, 24.545], [8.891, 3.823, 22.176], [4.76, 6.076, 20.558], [0.012, 2.603, 22.916], [1.182, 2.703, 18.908], [6.05, 8.14, 23.641], [6.899, 5.98, 24.337], [3.837, 4.312, 22.314], [6.365, 4.378, 22.433], [3.624, 6.619, 15.641], [8.765, 9.513, 23.95], [1.176, 8.35, 23.187], [6.082, 2.58, 17.966], [5.066, 4.179, 18.647], [2.241, 7.916, 16.312], [3.835, 4.118, 20.286], [8.026, 7.614, 23.511], [2.607, 2.459, 20.371], [9.173, 2.662, 24.469], [1.038, 6.486, 16.926], [1.5, 2.738, 24.522], [1.601, 6.163, 24.401], [1.155, 0.746, 22.981], [4.916, 9.574, 20.872], [5.989, 6.144, 18.771], [4.64, 7.751, 18.622], [1.858, 6.756, 20.868], [10.262, 9.842, 22.388], [3.904, 7.782, 22.438], [6.477, 5.405, 16.963], [2.704, 0.848, 16.498], [6.188, 0.049, 24.727], [5.401, 5.831, 15.394], [10.46, 0.94, 18.574], [7.666, 5.491, 19.648], [2.158, 8.0, 18.604], [3.489, 7.965, 20.387], [9.015, 3.909, 20.098], [7.272, 10.242, 17.042], [7.937, 4.306, 23.835], [1.224, 8.529, 14.578], [6.468, 0.931, 22.423], [10.01, 5.763, 20.672], [5.087, 2.484, 20.7], [6.698, 2.744, 24.318], [9.329, 6.038, 23.847], [3.854, 0.933, 22.474], [4.056, 6.02, 24.359], [8.57, 7.222, 20.224], [2.73, 1.128, 24.12], [10.489, 2.627, 20.661], [1.165, 9.746, 16.876], [2.045, 4.357, 15.145], [4.324, 2.027, 16.266], [3.803, 9.474, 16.645], [1.518, 2.388, 16.909], [8.971, 9.43, 11.824], [2.42, 0.406, 14.572], [9.464, 1.774, 15.675], [0.87, 9.728, 18.905], [6.734, 2.46, 16.033], [10.042, 7.755, 18.886], [7.675, 0.348, 20.094], [2.333, 9.702, 20.583], [5.739, 9.27, 17.53], [9.337, 5.007, 12.377], [10.047, 9.804, 20.482], [8.904, 7.518, 16.278]]}, "structure_after_r2SCAN": {"cell_angstrom": [10.5, 10.5, 30.0], "elements": "O O O Si O O O Si Si Si O O O O Si O O O O O O O O O O Si Si O O O Si Si O Si O O Si O O O Si Si Si O Si O O Si O O O O O O O O Si O Si O O Si Si O Si O Si Si O Si O O O Hf O O Hf O O Hf O O O Hf O O Hf Hf Hf O O Hf Hf O O O Hf Hf O O O O O O O Hf O Hf Hf Hf O O O O O O O Hf O O Hf O O Hf O Hf O O O Hf Hf O Hf O O O O O O O O Hf Hf O O Rb O O O Rb O Rb U O O Rb O U Rb O Rb", "tags": "10011101101011011000001010011010111000100000101001110010001011000011011122122111111212222111221121222212211112121222111122112111111121211222212111111111111111111", "positions_angstrom": [[7.207, 2.278, 18.919], [8.244, 7.063, 5.273], [1.873, 1.411, 7.092], [1.275, 9.561, 13.606], [0.538, 2.776, 13.372], [2.536, 6.304, 10.234], [1.326, 9.439, 7.361], [6.673, 7.328, 9.955], [9.527, 2.452, 9.696], [7.905, 9.722, 8.568], [7.568, 3.166, 12.109], [9.821, 8.393, 6.551], [5.136, 6.868, 9.707], [2.144, 1.171, 11.682], [4.308, 3.884, 6.481], [2.058, 9.101, 12.237], [5.935, 2.655, 10.0], [9.495, 9.501, 8.898], [7.973, 9.884, 5.357], [5.726, 4.216, 5.758], [7.394, 2.097, 5.625], [3.8, 10.243, 7.586], [0.142, 0.159, 12.982], [7.485, 3.846, 7.674], [7.583, 6.151, 9.317], [7.238, 3.66, 6.062], [0.405, 1.994, 6.841], [10.504, 2.124, 10.904], [4.414, 6.696, 12.139], [1.698, 5.361, 7.828], [5.808, 7.375, 12.724], [2.68, 9.256, 8.209], [4.196, 4.411, 10.579], [2.711, 10.222, 11.259], [8.212, 1.55, 10.014], [7.784, 0.582, 7.687], [1.443, 4.853, 6.297], [3.001, 4.612, 5.787], [5.078, 1.027, 13.855], [8.394, 4.509, 5.283], [8.338, 4.94, 8.532], [3.43, 1.327, 7.482], [1.965, 6.646, 8.767], [0.536, 7.417, 8.824], [5.416, 0.027, 12.624], [4.382, 4.26, 8.085], [9.197, 4.08, 9.608], [0.031, 8.687, 7.954], [7.431, 8.528, 7.53], [2.399, 9.735, 9.738], [6.315, 6.451, 13.916], [5.779, 8.979, 13.1], [0.649, 3.451, 6.204], [0.347, 5.81, 5.494], [6.652, 0.672, 11.805], [4.195, 2.248, 6.394], [9.213, 5.822, 5.809], [9.158, 5.789, 7.436], [7.054, 2.12, 11.09], [9.852, 1.128, 5.961], [6.947, 7.211, 11.557], [0.699, 1.636, 12.325], [8.248, 0.815, 6.134], [3.086, 7.684, 8.148], [8.273, 8.459, 6.114], [10.147, 2.132, 8.237], [4.087, 6.037, 10.676], [4.578, 3.289, 9.431], [3.798, 1.894, 8.954], [5.014, 2.18, 15.038], [4.294, -0.198, 11.493], [7.042, 8.97, 9.774], [8.626, 0.481, 22.349], [4.702, 9.318, 23.05], [4.683, 3.699, 14.574], [3.428, 2.175, 24.248], [4.901, 5.638, 22.737], [1.828, 4.054, 18.874], [6.641, 6.5, 21.662], [0.423, 5.587, 18.851], [9.82, 3.764, 18.465], [6.668, 7.466, 18.826], [8.952, 7.344, 21.951], [2.322, 7.2, 23.994], [4.64, 0.328, 18.541], [0.534, 3.851, 22.554], [4.795, 2.105, 22.707], [7.255, 0.438, 23.886], [-0.136, 5.847, 22.537], [5.589, 7.588, 16.14], [2.002, 0.219, 18.56], [3.294, 0.268, 20.202], [2.081, 3.854, 23.857], [2.882, 9.155, 24.442], [8.351, 3.281, 22.069], [4.213, 5.551, 20.464], [-0.537, 2.049, 22.814], [0.662, 2.174, 18.845], [5.501, 7.586, 23.539], [6.35, 5.426, 24.235], [3.288, 3.758, 22.212], [5.816, 3.824, 22.33], [3.205, 6.338, 15.406], [8.216, 8.959, 23.848], [0.627, 7.796, 23.084], [5.586, 2.041, 17.9], [4.618, 3.667, 18.569], [1.764, 7.508, 16.166], [3.317, 3.598, 20.184], [7.476, 7.06, 23.409], [2.064, 1.968, 20.322], [8.624, 2.108, 24.367], [0.621, 6.022, 16.759], [0.95, 2.184, 24.42], [1.052, 5.609, 24.298], [0.606, 0.192, 22.879], [4.338, 9.028, 20.7], [5.49, 5.613, 18.73], [4.121, 7.191, 18.488], [1.345, 6.186, 20.708], [9.713, 9.288, 22.286], [3.355, 7.228, 22.336], [5.923, 5.129, 16.856], [2.313, 0.417, 16.478], [5.639, -0.505, 24.625], [5.02, 5.632, 15.232], [9.904, 0.373, 18.485], [7.208, 5.009, 19.511], [1.646, 7.513, 18.492], [2.95, 7.412, 20.277], [8.503, 3.415, 20.01], [6.619, 9.94, 17.05], [7.388, 3.752, 23.733], [0.818, 8.207, 14.372], [5.919, 0.377, 22.321], [9.504, 5.252, 20.57], [4.544, 1.946, 20.596], [6.149, 2.19, 24.216], [8.78, 5.484, 23.745], [3.305, 0.379, 22.372], [3.506, 5.466, 24.256], [8.095, 6.742, 20.127], [2.181, 0.574, 24.018], [9.945, 2.083, 20.541], [0.689, 9.294, 16.759], [1.848, 3.903, 15.348], [3.895, 1.685, 16.16], [3.312, 9.025, 16.643], [1.023, 1.861, 16.842], [8.763, 9.273, 11.907], [2.158, 0.005, 14.547], [9.043, 1.587, 15.562], [0.333, 9.19, 18.804], [6.319, 2.182, 16.015], [9.53, 7.175, 18.708], [7.165, -0.123, 20.014], [1.725, 9.153, 20.499], [5.219, 8.805, 17.6], [9.456, 4.861, 12.468], [9.433, 9.162, 20.362], [8.379, 7.092, 16.167]]}, "run_times": ["melt and quench of 2 cells with the learned potential PET-MAD, 64 runs (161 atoms): 2,244 to 7,553 s each on 4 vCPUs (AMD EPYC, Intel Xeon).", "r²SCAN relaxation, 122 runs (161 atoms): 326 to 2,683 s each on 16 vCPUs (AMD EPYC, Intel Xeon).", "HSE06 single point, 2 runs (161 atoms): 611 to 837 s each on 16 vCPUs (AMD EPYC)."]}